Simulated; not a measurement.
{"material": "amorphous Ge₃₁Sb₂₃Te₂₄Se₂₂", "family": "selector and phase-change alloys", "design": {"base": "Ge", "second": "Sb", "second_percent": 23, "third": "Te", "third_percent": 24, "fourth": "Se", "fourth_percent": 22}, "nominal_atomic_percent": {"Ge": 31.0, "Sb": 23.0, "Se": 22.0, "Te": 24.0}, "method": "One cell of this glass, which learned potentials quenched from the melt and DFT then relaxed. One cell's values scatter about the glass's. The melts were cooled under a load, which was chosen to bring six trial glasses near their measured densities. So fast a quench leaves more disorder than a real glass has, and the composition may really crystallise or unmix. VASP then calculated the cells in r²SCAN+rVV10 at one k-point, without spin. A cell counts as relaxed if no force is over 0.15 eV/Å. A learned potential proposes how the ions follow a strain or a field, and directions in which it slides are pinned. That can leave one cell's modulus a fifth too high. The moduli are Voigt's averages, an upper bound. Neighbours are counted within 0.4 Å of the sum of their covalent radii but not across four-membered rings, and their means are over the atoms. The mean bond length averages each kind of bond's median. The formation energy is from the elements' crystals and molecules, whose runs had their own cutoff and k-meshes, with no correction. The electrons' responses are plain r²SCAN's. The spectrum is of independent electrons on a finer mesh, with the empty bands raised by HSE06's shift. Tauc's line is fitted where α is 100,000 to 400,000 per cm. The index is at 1550 nm, from that spectrum alone. The index leaves out the defects' absorption, below the Tauc gap or under 0.25 eV in r²SCAN. A nearly gapless cell's index can be a fifth from the others'.", "check_against_measurements": {"summary": "Against measurements on chalcogenide films and glasses, this method's mean error, and its root-mean-square error in a change, were: density 3% low and 4% (32 cases, and 1 with no value); Young's modulus 14% low and 20% (32 cases); index 7% high and 11% (18 cases); dielectric constant κ 4% high and 24% (8 cases, and 2 with no value); Tauc gap 22% low and 29% (27 cases). Over amorphous materials of all sorts, they were 1% high and 2% for 50 bond lengths, and 1% high and 13% for 53 coordination numbers. Between like materials the Tauc gap did no better than predicting no change. There were too few cases to judge dielectric constant κ. No formation energy or thermal conductivity was compared.", "properties": {"density": {"bar": "met", "least_change_taken_as_resolved": "10%"}, "Young's modulus": {"bar": "missed, with an error in a change of 20%, against a bar of 13% and 44% for predicting no change", "least_change_taken_as_resolved": "22%"}, "refractive index": {"bar": "missed, with an error in a change of 11%, against a bar of 3.5% and 22% for predicting no change", "least_change_taken_as_resolved": "13%"}, "mean bond length": {"bar": "missed, with an error in a change of 2.7% among films, against a bar of 2% and 22% for predicting no change", "least_change_taken_as_resolved": "4%"}, "mean coordination number": {"bar": "missed, with an error in a change of 13% (15% among films), against a bar of 10% and 69% for predicting no change", "least_change_taken_as_resolved": "17%"}}, "failed": {"Tauc gap, between like materials": "an error in a change of 29%, against a bar of 9% and 24% for predicting no change"}}, "atoms_in_the_cell": {"Ge": 32, "Sb": 24, "Se": 23, "Te": 25}, "density_g_per_cm3": 5.478, "youngs_modulus_gpa": 23.18, "mean_coordination": 3.0, "mean_bond_length_angstrom": 2.702, "formation_energy_ev_per_atom": -0.005, "bulk_modulus_gpa": 20.831, "shear_modulus_gpa": 8.817, "failures": [], "structure_from_the_learned_potential": {"cubic_cell_side_angstrom": 14.543, "positions_angstrom": {"Ge": [[0.972, 0.33, 7.376], [6.299, 5.783, 4.822], [1.934, 9.567, 14.158], [7.693, 7.119, 1.03], [4.553, 11.827, 9.273], [0.915, 11.62, 13.038], [12.3, 2.797, 1.149], [11.948, 5.788, 3.867], [10.043, 10.221, 7.724], [7.007, 6.712, 10.239], [3.114, 0.333, 4.267], [1.194, 13.178, 11.065], [2.801, 1.302, 13.569], [3.28, 3.335, 7.03], [5.22, 7.803, 1.226], [11.207, 3.807, 11.308], [12.415, 2.189, 5.277], [0.322, 2.24, 5.844], [6.077, 9.907, 8.345], [6.436, 1.955, 6.231], [7.742, 2.588, 12.15], [5.788, 5.741, 8.27], [10.834, 10.296, 14.308], [12.294, 5.094, 14.503], [6.806, 13.074, 12.017], [0.85, 6.349, 11.852], [9.431, 6.833, 9.502], [4.462, 11.059, 2.539], [11.997, 7.789, 12.21], [4.362, 3.82, 2.305], [4.23, 4.836, 13.127], [3.282, 0.837, 6.73]], "Sb": [[13.968, 1.518, 9.31], [11.324, 4.957, 8.935], [13.485, 1.289, 13.629], [1.447, 13.658, 2.029], [0.627, 10.586, 5.786], [12.042, 7.451, 6.033], [10.356, 3.869, 4.841], [0.736, 9.541, 9.806], [0.961, 6.998, 3.148], [1.944, 12.033, 8.79], [7.815, 10.975, 1.655], [9.338, 1.812, 3.018], [13.905, 8.615, 1.277], [7.666, 4.572, 6.691], [13.383, 6.834, 10.023], [10.298, 1.3, 11.789], [10.02, 14.186, 14.254], [8.457, 10.977, 11.333], [7.215, 13.618, 4.154], [5.354, 14.105, 7.914], [11.965, 12.888, 5.826], [10.925, 9.343, 4.046], [8.655, 1.022, 9.397], [6.216, 8.457, 5.177]], "Se": [[10.455, 8.775, 10.467], [6.264, 8.961, 10.635], [9.892, 2.637, 0.58], [2.43, 4.527, 11.622], [13.754, 10.412, 11.7], [14.412, 6.341, 14.18], [4.813, 2.611, 13.851], [1.061, 2.15, 0.398], [14.049, 4.863, 3.207], [8.052, 8.58, 3.049], [9.537, 11.107, 5.432], [4.527, 3.828, 8.979], [2.013, 11.166, 2.649], [10.545, 5.643, 12.819], [10.606, 12.148, 12.555], [10.284, 11.787, 1.809], [4.214, 8.6, 3.371], [6.441, 0.682, 10.872], [8.358, 9.587, 14.065], [8.481, 0.545, 5.905], [1.675, 2.345, 3.874], [4.574, 12.244, 11.653], [8.141, 3.568, 9.873]], "Te": [[3.498, 13.565, 0.095], [3.268, 6.063, 0.738], [0.347, 7.647, 5.865], [11.301, 7.08, 1.606], [7.197, 13.884, 14.538], [13.734, 3.548, 11.865], [2.616, 8.382, 11.77], [6.672, 5.763, 12.69], [5.28, 12.298, 5.714], [13.292, 10.811, 3.59], [11.679, 0.889, 7.498], [13.202, 13.72, 10.621], [0.2, 13.53, 5.256], [8.426, 12.178, 8.74], [2.327, 1.019, 10.996], [11.843, 0.389, 3.381], [5.543, 1.399, 3.57], [4.263, 7.777, 7.478], [6.995, 4.762, 2.492], [3.796, 4.956, 4.837], [4.626, 10.037, 14.441], [0.855, 4.263, 7.442], [13.8, 12.7, 0.196], [8.764, 7.791, 7.119], [13.023, 10.763, 7.684]]}}, "structure_relaxed_by_dft": {"cubic_cell_side_angstrom": 14.593, "positions_angstrom": {"Ge": [[1.241, 14.491, 7.719], [6.433, 5.747, 4.948], [1.924, 9.618, 14.234], [7.752, 7.187, 1.148], [4.538, 12.004, 9.364], [0.907, 11.728, 13.176], [12.492, 2.732, 1.008], [11.772, 5.838, 3.997], [9.98, 10.628, 7.825], [6.956, 6.857, 10.387], [3.168, 0.443, 4.284], [1.229, 13.208, 11.16], [2.879, 1.398, 13.638], [3.371, 3.338, 7.138], [5.23, 7.812, 1.255], [11.001, 3.885, 10.748], [12.443, 2.222, 5.347], [0.388, 2.185, 6.009], [6.018, 10.017, 8.455], [6.54, 1.982, 6.053], [8.037, 2.581, 12.423], [5.977, 5.883, 8.246], [10.858, 10.338, 14.412], [12.653, 4.553, 13.79], [6.779, 13.157, 12.039], [0.991, 6.187, 11.887], [9.378, 7.047, 9.532], [4.439, 11.032, 2.614], [12.112, 7.642, 12.178], [4.31, 3.856, 2.496], [4.439, 4.803, 13.278], [3.331, 0.86, 6.773]], "Sb": [[13.924, 1.277, 9.12], [11.325, 5.438, 8.528], [13.752, 1.145, 13.526], [1.593, 13.87, 2.268], [0.558, 10.517, 5.714], [11.801, 7.73, 6.052], [10.205, 3.793, 4.735], [0.549, 9.428, 10.034], [0.77, 6.742, 3.212], [1.91, 11.961, 8.914], [7.726, 11.125, 1.451], [9.424, 1.685, 2.876], [13.806, 8.345, 1.268], [8.05, 4.468, 6.632], [13.521, 6.644, 9.946], [10.476, 1.318, 11.749], [10.105, 14.224, 14.192], [8.435, 11.049, 11.412], [7.116, 13.465, 4.18], [5.399, 14.249, 7.979], [12.033, 12.803, 5.618], [10.71, 9.517, 3.86], [8.646, 1.164, 9.501], [6.146, 8.471, 5.29]], "Se": [[10.489, 8.846, 10.663], [6.19, 9.116, 10.78], [10.056, 2.681, 0.548], [2.869, 4.58, 11.564], [13.749, 10.454, 11.958], [14.479, 6.164, 14.271], [4.947, 2.573, 14.054], [1.098, 2.343, 0.279], [13.776, 4.703, 3.305], [7.965, 8.699, 3.164], [9.535, 11.433, 5.489], [4.966, 3.712, 8.84], [2.011, 11.299, 2.664], [10.665, 5.578, 12.69], [10.633, 12.15, 12.601], [10.196, 11.886, 1.767], [4.139, 8.571, 3.381], [6.504, 0.806, 11.084], [8.397, 9.554, 14.073], [8.458, 0.384, 5.782], [1.717, 2.438, 3.94], [4.515, 12.417, 11.77], [8.233, 3.738, 10.203]], "Te": [[3.439, 13.676, 0.128], [3.306, 6.011, 0.78], [0.097, 7.543, 5.832], [11.234, 7.162, 1.719], [7.248, 13.852, 14.566], [13.753, 3.671, 11.531], [2.61, 8.454, 11.868], [6.774, 5.964, 12.907], [5.133, 12.378, 5.842], [13.308, 10.786, 3.505], [11.622, 0.689, 7.443], [13.281, 13.557, 10.571], [0.288, 13.549, 5.437], [8.358, 12.524, 8.931], [2.321, 1.024, 11.082], [11.964, 0.428, 3.306], [5.576, 1.219, 3.319], [4.234, 7.891, 7.647], [6.989, 4.804, 2.501], [3.866, 5.019, 5.007], [4.647, 10.071, 14.529], [1.013, 4.242, 7.714], [13.817, 12.981, 0.202], [8.672, 8.262, 7.245], [12.91, 10.564, 7.572]]}}, "run_times": ["melt and quench on a learned NEP in LAMMPS, and an anneal on PET-MAD-S 1.6, 6 runs (96 to 104 atoms): 795 to 1,562 s each on 4 vCPUs (AMD EPYC, Intel Xeon).", "r²SCAN+rVV10 relaxation in VASP, 6 runs (96 to 104 atoms): 963 to 1,414 s each on 16 vCPUs (AMD EPYC, Intel Xeon).", "r²SCAN response to a field in VASP, 2 runs (96 to 104 atoms): 1,403 to 2,972 s each on 16 vCPUs (AMD EPYC, Intel Xeon).", "r²SCAN+rVV10 force constants in VASP, 2 runs (96 to 104 atoms): 518 to 734 s each on 16 vCPUs (AMD EPYC, Intel Xeon).", "r²SCAN+rVV10 elastic constants in VASP, 6 runs (96 to 104 atoms): 701 to 1,846 s each on 16 vCPUs (AMD EPYC, Intel Xeon).", "HSE06 levels in VASP, 4 runs (96 to 104 atoms): 157 to 261 s each on 16 vCPUs (AMD EPYC).", "r²SCAN optical spectrum in VASP, 4 runs (96 to 104 atoms): 487 to 927 s each on 16 vCPUs (AMD EPYC).", "r²SCAN response to a field in VASP, with no result, 2 runs: 70 to 6,429 s each on 16 vCPUs (AMD EPYC, Intel Xeon)."]}